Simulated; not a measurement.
{"step": "CHC* → CH* + C*", "face": "C49-TiSi₂(021)", "about": "Part of a network of reactions for the thermal atomic layer deposition of TiSi2 on itself. The slab was cut from the crystal at rev-vdW-DF2's lattice (a = 3.537, b = 13.585, c = 3.572 Å), and is 8.6 Å thick, with its lowest 56% of atoms held and Si outermost. In rev-vdW-DF2 it had the lowest surface energy, by only 0.1%, of 34 endings of 9 low-index faces that aren't polar, each in its smallest cell, at chemical potentials midway between those of the film's equilibria with its two neighbouring solids. In rev-vdW-DF2's tests of this slab with Cl, CO and an adatom, a finer k-mesh than the energies' moved an energy of adsorption by up to 0.010 eV (0.7%), a wider cell (where the site was the same) by 0.01 eV (0.8%), and more held layers by 0.04 eV (3.3%), where the percentages are of those energies' mean size. By rev-vdW-DF2's static energies this ending would take up more Si even at the film's Si-poor limit, so a lone fragment here binds to a face that would probably be partly covered. The solid TiSi2 of a cycle's reactions is the usual form, against which this one's static energy is -0.015 eV an atom in rev-vdW-DF2. The film is taken to be this form of the crystal, though it may grow in another, or be amorphous.", "method": "Plane-wave PAW DFT in our DFT code. rev-vdW-DF2 made the structures and vibrations, from starts that learned potentials proposed, and r²SCAN+rVV10, optB88-vdW and RPBE are single points on those structures. optB88-vdW is close kin to rev-vdW-DF2, so their agreement shows little, and RPBE has no dispersion, so it binds large fragments too weakly. A star marks what is adsorbed. Each fragment is alone in its cell on a clean face, where a film that grows is crowded and rough. Energies are electronic, with no zero-point energy unless they say so. The slab is Ti30Si60, with its lowest 50 atoms held, in a cell of 1.36 nm² by 22.5 Å, with a dipole correction. Its k-mesh is 2×2 shifted for structures and 3×3 for energies, which are extrapolated from a Gaussian smearing of 0.2 eV. Each energy had a search for lower electronic states. rev-vdW-DF2's also tested for a magnet, and the other methods have spin only where it found one. Wavenumbers are with the slab held still, so by the reduced mass the stretch of a bond to one of its atoms is too low, by up to about half where that atom is much the lighter. Reactants and products are each at their lowest found, and apart, from runs that aren't among those timed here. Atoms count as bonded within 1.22 times the sum of their covalent radii plus 0.1 Å, and hollows of different stacking aren't told apart.", "search": "The learned potential PET-MAD began 18 scans and 40 guesses with the bonds half made, and refined the lowest, which it also tried at 24 other places. Another learned potential climbed from 32 copies of the lowest tops. DFT tried 2 of the lowest paths, and a lower one may exist. Moves between sites and conformers are taken to be faster than the step. One calculator jumped between all these structures, which is the likely cause of any warning on its trajectory's energy.", "known_errors": ["Against 15 barriers of small molecules on Ru, Rh, Ir and NiAl, derived from measurements (three are those of functionals that match molecular beams, one of them RPBE), the mean absolute error was 0.41 eV (46% of the mean size) in rev-vdW-DF2, 0.50 (55%) in r²SCAN+rVV10, 0.35 (39%) in optB88-vdW and 0.16 (18%) in RPBE. On average rev-vdW-DF2 put the 7 from the gas 0.56 eV (77%) too low, the 5 splittings on the surface 0.29 eV (31%) too low and the 3 recombinations 0.28 eV (22%) too high. In rev-vdW-DF2, 29 differences between them of over 0.2 eV (0.87 on average) were 58% off, and 86% had the right sign. So rev-vdW-DF2 missed our pass mark (0.2 eV and 25%, with differences under 50% off and 85% right in sign). RPBE met it. Trends between faces are barely tested. No measured case had a halogen, a precursor or a large ligand, or was on Mo or a silicide.", "A random 162 steps were searched again on PET-MAD alone, about three times as hard and from another seed. In rev-vdW-DF2 its top was over 0.1 eV lower (about 14% of a typical barrier) in 24, and that much higher in 11. Only 10 of the lower ones were converged saddles that lead to the products, and those were at most 0.5 eV lower.", "As a test of the program alone, VASP made r²SCAN+rVV10 single points on the same structures for 1099 steps of smaller fragments without spin. Its barriers differed from our DFT code's by a mean 0.004 eV (0.6% of their mean size), and by at most 0.03."], "outcome": "The top is a saddle that was converged on DFT's forces, with a negative curvature along its mode. DFT relaxations from its two sides gave the structures before and after it. Those could stop at 0.05 eV/Å, so either may be a shelf and no true minimum.", "top_above_the_reactants_eV": {"rev-vdW-DF2": 0.79, "r²SCAN+rVV10": 0.72, "optB88-vdW": 0.8, "RPBE": 0.78, "range": "0.08 eV, 10% of their mean size (0.08 eV without RPBE)"}, "reaction_energy_eV": {"rev-vdW-DF2": -0.67, "r²SCAN+rVV10": -0.9, "optB88-vdW": -0.71, "RPBE": -0.62, "range": "0.28 eV, 39% of their mean size (0.23 eV without RPBE)", "signs": "agree"}, "rates": {"about": "By transition-state theory, at kT/h over the highest in free energy of the top and the two sides, with no tunnelling, diffusion or count of equivalent paths. Where two fragments meet, a constant is per site, and is to be multiplied by both coverages. The adsorbate's atoms vibrate harmonically on a rigid slab, with imaginary modes and those under 50 cm⁻¹ raised to that, which understates the entropy of what is loosely bound.", "°C": [200, 300, 400], "forward": {"rev-vdW-DF2_zero_point_change_to_the_top_eV": -0.06, "rev-vdW-DF2_prefactor_over_the_top_at_300_°C_per_s": "6.4e+12", "log10_rate_constant_per_s": {"rev-vdW-DF2": [4.9, 6.3, 7.3], "r²SCAN+rVV10": [5.7, 7.0, 7.9], "optB88-vdW": [4.8, 6.2, 7.2], "RPBE": [5.0, 6.4, 7.4], "range": [0.9, 0.8, 0.7], "range_without_RPBE": [0.9, 0.8, 0.7]}}, "backward": {"rev-vdW-DF2_zero_point_change_to_the_top_eV": -0.02, "rev-vdW-DF2_prefactor_over_the_top_at_300_°C_per_s": "4.8e+12", "log10_rate_constant_per_s": {"rev-vdW-DF2": [-2.6, 0.1, 2.0], "r²SCAN+rVV10": [-4.4, -1.4, 0.7], "optB88-vdW": [-3.3, -0.5, 1.5], "RPBE": [-2.0, 0.6, 2.4], "range": [2.4, 2.0, 1.7], "range_without_RPBE": [1.8, 1.5, 1.3]}}}, "in_rev-vdW-DF2": {"apart": {"CHC*": "C to 1 Si and 2 Ti; C to 1 Si and 1 Ti", "CH*": "C to 2 Si and 2 Ti", "C*": "C to 2 Si and 2 Ti"}, "along_the_path": {"before": {"eV_against_the_top_on_the_structures_mesh": -0.45, "parting_C1–C2_Å": 1.44, "bonded": "C to 2 Si and 1 Ti; C to 1 Si and 1 Ti"}, "top": {"eV_against_the_top_on_the_structures_mesh": 0.0, "parting_C1–C2_Å": 1.98, "bonded": "C to 2 Si and 1 Ti (×2)"}, "after": {"eV_against_the_top_on_the_structures_mesh": -1.44, "parting_C1–C2_Å": 3.58, "bonded": "C to 2 Si and 2 Ti (×2)"}}, "at_the_top": {"bonds_to_the_slab_Å": {"C1–Si(s)": [1.84, 1.86], "C1–Ti(s)": [2.11], "C2–Si(s)": [1.95, 1.99], "C2–Ti(s)": [2.16]}, "own_bonds_Å": {"C2–H3": 1.1}, "bader_charge_e": -3.04, "bader_charges_e": {"C1": -1.8, "C2": -1.36, "H3": 0.11}, "work_function_eV": {"clean": 4.95, "with_it": 4.78}, "d_band_centre_of_the_bonded_atoms_when_clean_eV": 1.01, "largest_move_of_a_slab_atom_Å": 0.22, "wavenumbers_cm-1": "447i 304 446 502 529 749 760 781 3026", "structure_Å": "C1 0.00 0.00 0.34; C2 1.52 -1.25 0.53; H3 1.53 -1.12 1.62; Ti(s) 0.68 -0.91 -1.43; Si(s) 0.59 1.67 -0.16; Si(s) -1.56 -1.00 0.13; Si(s) 3.20 -0.72 -0.30; Si(s) 0.94 -3.10 0.09"}}, "run_times": ["a search for a fragment's poses with the learned potential PET-MAD (93 atoms): 185 s on 16 vCPUs (AMD EPYC).", "a search for a step's saddles with the learned potential PET-MAD (93 atoms): 406 s on 16 vCPUs (Intel Xeon).", "rev-vdW-DF2 search for a saddle and its ends in our DFT code, with the learned potential PET-MAD choosing the steps (93 atoms): 665 s on 16 vCPUs (AMD EPYC).", "rev-vdW-DF2 relaxation of a slab in our DFT code (90 atoms): 52 s on 16 vCPUs (Intel Xeon).", "rev-vdW-DF2 single point on a slab in our DFT code, with a search for lower electronic states, 3 runs (90 to 93 atoms): 19 to 597 s each on 16 vCPUs (AMD EPYC).", "r²SCAN+rVV10 single point on a slab in our DFT code, with a search for lower electronic states, 2 runs (90 to 93 atoms): 239 to 385 s each on 16 vCPUs (Intel Xeon).", "optB88-vdW single point on a slab in our DFT code, with a search for lower electronic states, 2 runs (90 to 93 atoms): 46 to 66 s each on 16 vCPUs (AMD EPYC, Intel Xeon).", "RPBE single point on a slab in our DFT code, with a search for lower electronic states, 2 runs (90 to 93 atoms): 59 to 60 s each on 16 vCPUs (Intel Xeon).", "searches for saddles and their ends with a learned potential, and not DFT (93 atoms): 11 s on one shared H100.", "rev-vdW-DF2 force constants of an adsorbate by finite differences in our DFT code (93 atoms): 389 s on 16 vCPUs (Intel Xeon)."]}